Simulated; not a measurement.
{"formula": "Ba4Ge5Si2", "space_group": "P2/m", "property": "plasma frequency and Fermi velocity", "method": {"name": "r²SCAN", "program": "The DFT code and BoltzTraP2 26.3.1", "known_error": "In our tests on 28 metals, its plasma frequencies missed the measured ones by 13% in the median and were mostly too high, most of all in the magnets Fe and FeSn, at 1.7 and 2.6 times the measured."}, "notes": ["BoltzTraP2 interpolated the bands from 3686 irreducible k-points. The sums over the Fermi surface are at 300 K, without spin–orbit coupling. The plasma frequency is Drude's, unscreened. All electrons are taken to have one mean free path λ, which isn't calculated. Correlations that make electrons heavier are left out."], "structure": {"cell": {"a": 7.445, "b": 5.079, "c": 8.241, "beta": 93.54}, "sites": [["Ba", "2m", 0.2287, 0, 0.3568], ["Ba", "2m", 0.27, 0, 0.8664], ["Ge", "1b", 0, 0.5, 0], ["Ge", "2n", 0.0931, 0.5, 0.6367], ["Ge", "2n", 0.3948, 0.5, 0.1197], ["Si", "2n", 0.4213, 0.5, 0.6198]], "relaxed_in": "r²SCAN", "starting_structure": "a calculated one from the Alexandria database"}, "values": {"plasma_frequency_eV": 2.43, "rms_fermi_velocity_1e5_m_per_s": 4.1, "resistivity_times_mean_free_path_1e-16_ohm_m2": 36.9, "lowest_plasma_frequency_eV": 2.17, "highest_plasma_frequency_eV": 2.82, "resistivity_times_mean_free_path_along_best_axis_1e-16_ohm_m2": 28.2, "resistivity_times_mean_free_path_along_worst_axis_1e-16_ohm_m2": 44.2}, "ground_state": {"method": "r²SCAN", "program": "dft", "energy_above_hull_meV_per_atom": 92, "magnetic_order": "none"}, "notes_on_the_results": {"notes": ["The plasma frequency is 2.82 eV at 13° from the normal to the ab plane, 2.23 along b and 2.17 at 13° from a, with a root mean square of 2.43. On their own k-mesh, these sums have 0.38 states per eV and atom at the Fermi level.", "The resistivity times λ is 28.2 × 10⁻¹⁶ Ω m² at 9° from the normal to the ab plane, 43.1 along b and 44.2 at 9° from a, with a harmonic mean of 36.9."]}, "run_times": {"this_property": ["r²SCAN single point with band energies, 10 runs (11 atoms, 150 k-points): from 8 s (bands at 77 k-points) to 64 s (bands at 1,843 k-points) on 16 vCPUs, summing to 4.9 min.", "BoltzTraP2, band interpolation and Boltzmann transport, 4 runs (11 atoms, 5 bands): from 3 s (77 irreducible k-points) to 10 s (1,368 irreducible k-points) on 4 vCPUs (AMD EPYC), summing to 20 s.", "BoltzTraP2, band interpolation and Boltzmann transport (11 atoms, 5 bands, 3,686 irreducible k-points): 37 s on 32 vCPUs (AMD EPYC).", "Together these used 1.7 vCPU-hours."]}}